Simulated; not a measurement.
{"title": "the first reaction of Cl₂ near the Ge–H end group's bond of (*Ge)₃GeH, on Ge(111), with one H on each top Ge atom", "sort": "an etchant's first reaction at a bond", "process": "chemical etching, by neutral molecules or atoms in a vacuum, with no ions, light or solvent", "equation": "the surface + Cl₂(g) → Cl (on its neighbour H64) + Cl (on the site's own Ge46), with the surface's Ge46–H64 (the named bond) parted, which frees HCl", "notation": "A star marks an atom that is bound to the rest of the solid, a dot a dangling bond, and (g) one molecule or atom in the gas.", "surface": "Ge(111), with one H on each top Ge atom.", "molecules": ["Cl₂, chlorine"], "method": {"slab": "The slab was cut from the bulk crystal, with 3 bilayers and an H-capped back. The lowest bilayer and its H are held. For this record DFT relaxed all but the 27 held atoms of the slab's 72 (Ge₅₄H₁₈), in a periodic cell of 12.00 by 12.00 Å at 120° (1.25 nm²) that is 27.5 Å high. The cell's sides and the held atoms' places were set beforehand, with our DFT code, another plane-wave PAW code.", "dft": "Plane-wave PAW DFT in VASP 6.6.1, with a cutoff of 500 eV, a 2×2 mesh of k-points shifted from Γ by 0.5 and 0.5 of a step, Gaussian smearing of 0.01 eV and a dipole correction. Each gas is one molecule in a box, at the same cutoff. The PAW datasets are VASP's Cl_h, Ge_GW, Ge_d and H_GW, whose projectors are applied in real space on slabs. Of an element's two, the one with the d shell as valence is for its atoms in the bonds that the search named, those that leave, those bound to N, O or F before the step, and a gas's. Structures were converged on r²SCAN+rVV10's own forces, to 0.045 eV/Å unless a doubt says otherwise, by our optimiser, in which a learned potential only chooses the next point. Each energy is then a single point from a fresh start, with its total moment held at a whole number. Where a closed shell on a slab had orbitals that polarise easily, or a narrow gap, a start with opposed moments was tried too, and a triplet if that won, if the gap was narrow or, in r²SCAN+rVV10, if one atom had filled and empty levels close together. A molecule with a small gap was tried at other total moments. Other methods began from r²SCAN+rVV10's moments, and on a slab kept an open shell's total. The lowest state is given, and that search can miss a lower one. The values in HSE06-D3(BJ), rev-vdW-DF2 and RPBE are such single points on r²SCAN+rVV10's structures, and not those methods' own minima or saddles. RPBE has no dispersion term, so can put a state that dispersion binds, as it does a large adsorbed molecule, far too high. Short launches in RPBE start each run, seed its spins, and print the charges of r²SCAN+rVV10's orbitals, which they then hold still. Their energies and forces, of which VASP can warn, aren't used. HSE06's exact exchange is on VASP's coarser grid (PRECFOCK = Fast), which by an estimate puts about 1% of such cases off by 0.02 to 0.05 eV, or over 10% of a small value.", "search": "Paths were searched with the potential PET-MAD (PET-MAD-S 1.6, learned from r²SCAN without spin), with D3(BJ) added. From 3 choices of reacting atoms it relaxed 106 poses with the bonds half made, tried to climb from 19 of them to saddles, and drove the bonds from 10 other starts, and found 8 paths, repeats included. The choices were of these sorts: end on; side on. 4 of the lowest paths were then tried in DFT. The record gives one that runs downhill from the gas if there is one, and otherwise the lowest, preferring those without side reactions. Each saddle has a negative curvature in DFT, and was followed down on both sides. A lower path, or another reaction altogether, may exist. Any barrier between the gas and the path's start wasn't searched for in DFT. Beside those counts, a second search from 39 new starts, with another learned potential, offered DFT no further path. Paths that begin after some other reaction were refused.", "clusters": "A value “on a cluster” is the slab's in HSE06-D3(BJ), plus the named method's less HSE06-D3(BJ)'s on H10Cl2Ge4, which is cut from each structure around the reacting atoms, with H on its 9 cut bonds. A gas is its own cluster. Those runs are PySCF's, all-electron and scalar-relativistic (X2C), with density fitting and no counterpoise correction. The functionals are in x2c-TZVPPall with added diffuse functions, and the VV10 and rVV10 terms are evaluated on densities that were converged without them. CCSD(T) is on restricted Hartree–Fock orbitals in x2c-TZVPPall, with a frozen core, and without the empty natural orbitals that MP2 and HSE06 hardly fill. MP2 adds those orbitals and the step to x2c-QZVPPall with diffuse functions, without extrapolating. Whatever the cluster leaves out, such as most of a molecule's binding by dispersion, stays the hybrid's. As a test of the cut, the change from r²SCAN+rVV10 to HSE06-D3(BJ) in the barrier differs by 0.02 eV between cluster and slab, or 10% of that value. In six steps of deposition, ωB97M-V's values on a cluster lay a mean 0.07 eV (6%) from its values on the whole slab in our DFT code, mostly binding more, and 0.19 eV (25%) for one adsorption.", "zero_point_terms": "They are harmonic, from the vibrations of 4 atoms at and around the reacting bonds, with all the others held. DFT's are from central differences of 0.03 Å, which soften the turning of an X–H, so that a free H₂'s or HF's reads up to about 200i cm⁻¹. "}, "known_errors": ["Where 17 saddles from the same search were set against experiments, mostly for small molecules on silicon and metals, r²SCAN+rVV10's energy from the gas was off by 0.38 eV on average (70% of their mean size), and too low in 16. Against seven measured activation energies of eliminations from silanes, halodisilanes and germanes in the gas, r²SCAN+rVV10 with zero-point terms was off by 0.18 eV on average (8%), and missed our mark on the changes between like reactions (0.28 eV off, or about 100% of their mean size). On those molecules ωB97M-V (7%) and CCSD(T) (5%) met our marks. The highest step of one atom's removal didn't predict the measured activation energies of eight whole etches of Si and SiO₂, and missed our mark. Three of those, all by halogens or their atoms, had a stage for which no path to a stable product was found, and the other five were off by 0.8 eV on average (about 80%). These checks, and any counts of repeated searches, are from calculations in our DFT code, another code. The quickest 26 of 28 steps that were searched afresh in both codes had the same sort of outcome, though in one a search found only a part of the path. Their r²SCAN+rVV10 barriers and other energies differed by a mean 0.018 eV (under 2%), and by at most 0.05 eV but for two reaction energies (0.13 and 0.28 eV), whose searches probably found different products. The other 2 weren't compared.", "In a random 44 steps with a whole barrier, a harder search from another seed moved that by a mean 0.04 eV (3%), and lowered no highest saddle by over 0.05 eV, but in two it found only a barrier 0.3 or 0.5 eV (5 or 48%) higher. Of eight with a partial or stray path, it lowered one by 1.05 eV (75% of those barriers' mean). Of 11 with no barrier, it gave a saddle in one. ", "Energies are electronic ones, extrapolated to no smearing, with no zero-point, thermal or entropy terms and no spin–orbit coupling. They hold for this slab and coverage, and the slab's size wasn't varied for this case.", "Only this bond was searched, so the etchant may react more easily at another. "], "doubts": ["Some of these results are doubtful; see the notes after them."], "reacting_bonds": {"mechanism_searched": "A search for the cleavage of just this bond found no path from the whole etchant and surface. So this one asked only for one Cl–Cl bond's parting beside it, and the equation tells what followed. A further try then did find a path for that cleavage, which has a record of its own.", "how_the_search_began": "end on", "bonds_to_break": ["Cl73–Cl74"], "pairs_that_the_search_drew_together": ["H64–Cl73"]}, "outcome": "One saddle was found on the path.", "values": [{"quantity": "barrier", "definition": "The energy of the saddle less that of the path's start.", "eV": {"r²SCAN+rVV10": 0.17, "CCSD(T) on a cluster": 0.49, "HSE06-D3(BJ)": 0.3, "rev-vdW-DF2": 0.11, "RPBE": 0.26, "ωB97M-V on a cluster": 0.56}, "agreement": "The slab's 3 methods with dispersion span 0.19 eV, or 112% of r²SCAN+rVV10's value.", "zero_point_term_to_add_eV": {"r²SCAN+rVV10": -0.02}}, {"quantity": "saddle's energy from the gas", "definition": "The energy of the saddle less that of the reactants apart. It's negative where the saddle lies below the gas's level.", "eV": {"r²SCAN+rVV10": -0.12, "CCSD(T) on a cluster": 0.4, "HSE06-D3(BJ)": 0.06, "rev-vdW-DF2": -0.23, "RPBE": 0.37, "ωB97M-V on a cluster": 0.49}, "agreement": "The slab's 3 methods with dispersion disagree on the sign, and span 0.29 eV, or 242% of r²SCAN+rVV10's value. RPBE, without dispersion, has the opposite sign to r²SCAN+rVV10. CCSD(T) on a cluster has the opposite sign to r²SCAN+rVV10. ωB97M-V on a cluster has the opposite sign to r²SCAN+rVV10.", "zero_point_term_to_add_eV": {"r²SCAN+rVV10": -0.02}}, {"quantity": "reverse barrier", "definition": "The energy of the saddle less that of the path's end.", "eV": {"r²SCAN+rVV10": 2.65, "CCSD(T) on a cluster": 3.17, "HSE06-D3(BJ)": 2.85, "rev-vdW-DF2": 2.39, "RPBE": 2.69, "ωB97M-V on a cluster": 3.27}, "agreement": "The slab's 3 methods with dispersion span 0.46 eV, or 17% of r²SCAN+rVV10's value.", "zero_point_term_to_add_eV": {"r²SCAN+rVV10": -0.02}}, {"quantity": "largest rise", "definition": "Each method's own largest rise from one state to a later one, between the reactants and the products, among the states that it calculated. In r²SCAN+rVV10 it's from the path's start to the saddle.", "eV": {"r²SCAN+rVV10": 0.17, "CCSD(T) on a cluster": 0.49, "HSE06-D3(BJ)": 0.3, "rev-vdW-DF2": 0.11, "RPBE": 0.37, "ωB97M-V on a cluster": 0.56}, "agreement": "The slab's 3 methods with dispersion span 0.19 eV, or 112% of r²SCAN+rVV10's value.", "zero_point_term_to_add_eV": {"r²SCAN+rVV10": -0.02}}, {"quantity": "adsorption energy", "definition": "The energy of the path's start less that of the reactants apart. It's negative where the gas binds, before it reacts. Only places near the reacting sites were searched.", "eV": {"r²SCAN+rVV10": -0.29, "CCSD(T) on a cluster": -0.09, "HSE06-D3(BJ)": -0.25, "rev-vdW-DF2": -0.33, "RPBE": 0.12, "ωB97M-V on a cluster": -0.07}, "agreement": "The slab's 3 methods with dispersion agree on the sign, and span 0.08 eV, or 28% of r²SCAN+rVV10's value. RPBE, without dispersion, has the opposite sign to r²SCAN+rVV10.", "zero_point_term_to_add_eV": {"r²SCAN+rVV10": -0.01}}, {"quantity": "reaction energy", "definition": "The energy of the path's end less that of the reactants apart. It's negative where the step releases energy. The product is the minimum in which this path ends, and may not be the lowest.", "eV": {"r²SCAN+rVV10": -2.77, "CCSD(T) on a cluster": -2.77, "HSE06-D3(BJ)": -2.8, "rev-vdW-DF2": -2.61, "RPBE": -2.32, "ωB97M-V on a cluster": -2.78}, "agreement": "The slab's 3 methods with dispersion agree on the sign, and span 0.19 eV, or 7% of r²SCAN+rVV10's value. RPBE, without dispersion, has the same sign as r²SCAN+rVV10.", "zero_point_term_to_add_eV": {"r²SCAN+rVV10": 0.0}}], "rate_constants": {"about": "log₁₀ of rates in s⁻¹ over one saddle at one site, by harmonic transition-state theory. Each takes its method's energies, and r²SCAN+rVV10's quantum vibrations of the atoms that the zero-point terms cover, with those under 50 cm⁻¹ raised to that. The spread is that of the methods with dispersion. It isn't the whole error, since tunnelling, other paths, anharmonic motion and the other atoms' entropy are left out. None is given where a barrier is too low for the theory, or from a molecule that the method binds by under 3kT. They haven't been checked against measurements, and aren't rates of growth or etching.", "tables": [{"of": "From the gas over the saddle. It's for a free site and an ideal gas at 1 Torr, and holds while adsorbed molecules mostly desorb again. None is given where they would mostly fill the site.", "rates": [{"celsius": 25, "log10_per_second": {"r²SCAN+rVV10": 4.7, "CCSD(T) on a cluster": -4.1, "HSE06-D3(BJ)": 1.7, "rev-vdW-DF2": null, "RPBE": -3.7, "ωB97M-V on a cluster": -5.6}}, {"celsius": 250, "log10_per_second": {"r²SCAN+rVV10": 4.0, "CCSD(T) on a cluster": -1.0, "HSE06-D3(BJ)": 2.3, "rev-vdW-DF2": null, "RPBE": -0.8, "ωB97M-V on a cluster": -1.9}}, {"celsius": 600, "log10_per_second": {"r²SCAN+rVV10": 3.8, "CCSD(T) on a cluster": 0.8, "HSE06-D3(BJ)": 2.8, "rev-vdW-DF2": 4.4, "RPBE": 0.9, "ωB97M-V on a cluster": 0.3}, "spread_in_decades": 4.1}]}, {"of": "From the path's start over the saddle. The molecule can desorb instead, so this doesn't rank gases by how readily they react.", "rates": [{"celsius": 25, "log10_per_second": {"r²SCAN+rVV10": 9.9, "CCSD(T) on a cluster": 4.4, "HSE06-D3(BJ)": 7.6, "rev-vdW-DF2": 10.9, "RPBE": null, "ωB97M-V on a cluster": null}}, {"celsius": 250, "log10_per_second": {"r²SCAN+rVV10": 11.1, "CCSD(T) on a cluster": null, "HSE06-D3(BJ)": 9.8, "rev-vdW-DF2": 11.7, "RPBE": null, "ωB97M-V on a cluster": null}}, {"celsius": 600, "log10_per_second": {"r²SCAN+rVV10": 11.8, "CCSD(T) on a cluster": null, "HSE06-D3(BJ)": 11.0, "rev-vdW-DF2": 12.1, "RPBE": null, "ωB97M-V on a cluster": null}}]}, {"of": "Backwards from the path's end over the saddle.", "rates": [{"celsius": 25, "log10_per_second": {"r²SCAN+rVV10": -33.1, "CCSD(T) on a cluster": -41.8, "HSE06-D3(BJ)": -36.5, "rev-vdW-DF2": -28.6, "RPBE": -33.8, "ωB97M-V on a cluster": -43.5}, "spread_in_decades": 14.9}, {"celsius": 250, "log10_per_second": {"r²SCAN+rVV10": -14.2, "CCSD(T) on a cluster": -19.1, "HSE06-D3(BJ)": -16.1, "rev-vdW-DF2": -11.6, "RPBE": -14.6, "ωB97M-V on a cluster": -20.1}, "spread_in_decades": 8.5}, {"celsius": 600, "log10_per_second": {"r²SCAN+rVV10": -4.1, "CCSD(T) on a cluster": -7.1, "HSE06-D3(BJ)": -5.3, "rev-vdW-DF2": -2.6, "RPBE": -4.4, "ωB97M-V on a cluster": -7.7}, "spread_in_decades": 5.1}]}]}, "notes": ["In the potential, 1 of the 8 paths that were found reached the product with no saddle."], "states": {"about": "All of these are r²SCAN+rVV10's, unless a key names another method. An atom's number is its place in the cell, and a bonded neighbour is any atom within about 1.3 times the sum of the covalent radii, which at a saddle can be a mere contact. Energies count from the surface before the step, with any arriving gas far away. An imaginary wavenumber is from DFT's curvature along a direction that the optimiser's model gave, so its size is roughly a lower limit. Stiff vibrations are the harmonic ones above 1300 cm⁻¹, of the atoms around the reacting bonds alone. A slab's gap and edges are those of the whole thin slab at its k-points, surface states and underside included, so they aren't the material's own. Those points omit Γ, so they can overstate even the slab's gap, and serve only to compare states. Where a molecule has no bound empty level, its LUMO is a state of its box. The dipole is the whole cell's, and is positive where its positive end is on top. Bader's charges are left out where their basins were doubtful, and on a slab with covalent bonds between like atoms, where their signs can mislead. Hirshfeld's are on another scale, and are usually several times smaller. ", "in_order": [{"state": "the surface before the step", "is": "a minimum", "stiff_vibrations_per_cm": [2037], "bonded_neighbours_Å": {"H64": "Ge46 1.54"}, "hirshfeld_charges_e": {"H64": -0.06}, "gap_eV": {"r²SCAN+rVV10": 1.49, "HSE06-D3(BJ)": 1.82}, "band_edges_from_the_vacuum_eV": {"r²SCAN+rVV10": {"highest_filled": -4.69, "lowest_empty": -3.2}, "HSE06-D3(BJ)": {"highest_filled": -4.87, "lowest_empty": -3.05}}, "dipole_e_Å": 0.0}, {"state": "the arriving gas", "is": "a molecule of Cl₂", "lengths_Å": {"Cl73–Cl74": 1.99}, "bonded_neighbours_Å": {"Cl73": "Cl74 1.99", "Cl74": "Cl73 1.99"}, "hirshfeld_charges_e": {"Cl73": 0.0, "Cl74": 0.0}, "homo_lumo_gap_eV": {"r²SCAN+rVV10": 3.5, "HSE06-D3(BJ)": 4.8}}, {"state": "the path's start", "is": "a minimum", "energy_eV": -0.29, "lengths_Å": {"Cl73–Cl74": 2.08, "H64–Cl73": 1.96}, "stiff_vibrations_per_cm": [1756], "bonded_neighbours_Å": {"H64": "Ge46 1.59", "Cl73": "Cl74 2.08", "Cl74": "Cl73 2.08"}, "hirshfeld_charges_e": {"H64": -0.06, "Cl73": 0.03, "Cl74": -0.07}, "gap_eV": {"r²SCAN+rVV10": 0.87, "HSE06-D3(BJ)": 1.41}, "dipole_e_Å": -0.28}, {"state": "the saddle", "is": "a saddle", "energy_eV": -0.12, "lengths_Å": {"Cl73–Cl74": 2.58, "H64–Cl73": 1.39}, "stiff_vibrations_per_cm": [1897], "bonded_neighbours_Å": {"H64": "Cl73 1.39", "Cl73": "H64 1.39", "Cl74": "none"}, "hirshfeld_charges_e": {"H64": 0.03, "Cl73": 0.03, "Cl74": -0.35}, "gap_eV": {"r²SCAN+rVV10": 0.74, "HSE06-D3(BJ)": 1.1}, "dipole_e_Å": -0.84, "other_bonds_since_the_reactants": "Ge46–H64 parted"}, {"state": "the path's end", "is": "a minimum", "energy_eV": -2.77, "lengths_Å": {"Cl73–Cl74": 3.73, "H64–Cl73": 1.28}, "stiff_vibrations_per_cm": [2962], "bonded_neighbours_Å": {"H64": "Cl73 1.28", "Cl73": "H64 1.28", "Cl74": "Ge46 2.20"}, "hirshfeld_charges_e": {"H64": 0.11, "Cl73": -0.07, "Cl74": -0.16}, "gap_eV": {"r²SCAN+rVV10": 1.49, "HSE06-D3(BJ)": 1.82}, "dipole_e_Å": -0.16, "other_bonds_since_the_reactants": "Ge46–Cl74 formed, and Ge46–H64 parted"}]}, "structures": {"about": "Positions in Å of the reacting groups and the atoms that hold them, with the vacuum along +z. The minima and saddles are r²SCAN+rVV10's. The slab is periodic in its plane, so two bonded atoms may be printed a cell apart.", "the path's start": "Ge46 4.00 6.91 14.75; H64 4.00 6.84 16.34; Cl73 4.03 8.44 17.47; Cl74 4.04 10.07 18.76", "the saddle": "Ge46 4.01 6.94 14.59; H64 4.03 6.93 16.64; Cl73 4.01 8.25 17.07; Cl74 3.99 10.63 18.06", "the path's end": "Ge46 4.01 6.92 14.77; H64 4.05 2.35 18.91; Cl73 4.04 3.61 18.68; Cl74 4.01 6.93 16.97"}, "notes_on_the_results": {"doubts": ["By the path's end, Ge46–H64 parted too. The search didn't ask for that, and the energies include it.", "Another proposed path, which might be lower, came to nothing in DFT. It reacted in another way first."]}, "run_times": ["search for the step's paths with the learned potential PET-MAD and D3(BJ), 2 runs (74 atoms): 1,232 to 3,201 s each on 16 vCPUs (AMD EPYC).", "starts for a second search with the learned potential PET-MAD and D3(BJ), 2 runs (74 atoms): 171 to 207 s each on 8 vCPUs (AMD EPYC).", "searches for saddles and their ends with a learned potential, and not DFT, 2 runs (74 atoms): 44 to 121 s each on one shared H100.", "search for the lowest product with the learned potential PET-MAD and D3(BJ) (74 atoms): 108 s on 16 vCPUs (AMD EPYC).", "first guesses at the step's saddles with the learned potential PET-MAD and D3(BJ) (74 atoms): 153 s on 16 vCPUs (AMD EPYC).", "relaxations with a learned potential, and not DFT (72 atoms): 14 s on one shared H100.", "checks of the proposed structures with the learned potential PET-MAD and D3(BJ) (74 atoms): 15 s on 8 vCPUs (Intel Xeon).", "single points of a molecule or a capped cluster in HSE06-D3(BJ), ωB97M-V, r²SCAN+rVV10, in a triple-zeta basis, in PySCF, 10 runs (2 to 16 atoms): 8 to 164 s each on 8 vCPUs (AMD EPYC, Intel Xeon).", "CCSD(T) of a molecule or a capped cluster in a triple-zeta basis, with MP2 in a quadruple-zeta one, in PySCF, 8 runs (14 to 16 atoms): 412 to 1,108 s each on 16 vCPUs (AMD EPYC, Intel Xeon).", "CCSD(T) of a molecule or a capped cluster in a triple-zeta basis, with MP2 in a quadruple-zeta one, in PySCF, 2 runs (2 atoms): 6 to 8 s each on 8 vCPUs (AMD EPYC, Intel Xeon).", "search for open lines to the bond with the learned potential PET-MAD and D3(BJ) (74 atoms): 280 s on 16 vCPUs (Intel Xeon)."]}